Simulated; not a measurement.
{"formula": "Co3Ge2", "space_group": "R-3m", "property": "relaxed structure and formation energy", "method": {"name": "r²SCAN", "program": "dft", "known_error": "On magnetic metals in our tests, it missed measured formation enthalpies by 0.08 eV per atom and volumes by 2% on average. Its competing phases and elements may have used one too. Put on one zero, their energies agreed within 0.13 meV per atom in nine of ten, but about one magnetic run in fifty ended in another state."}, "notes": ["A learned potential took the relaxation's first steps, and DFT finished it. No distortion of lower symmetry was looked for, except any that an order of spins or orbitals brings, so the crystal may be unstable against one.", "The hull is built from a list of measured and predicted phases of these elements, in the same method. Most of those were relaxed by a learned potential and then loosely by DFT, which in a few left the potential's cell as it was.", "In our tests the cohesive energies of 22 transition metals missed by 0.4 eV per atom on average, and a compound carries its elements' errors in proportion.", "The states at the Fermi level are averaged over about 0.1 eV.", "A label such as Ge1 counts that element's sites, in the structure's order.", "The formation energy is relative to ferromagnetic fcc Co (lower in r²SCAN than its usual form) and diamond Ge.", "r²SCAN puts the magnetic metals Cr, Fe and Co too low in energy beside many of their compounds, so one that has been made can seem unstable, most of all where that element is among its competing phases. In our tests, the formation energies of CoSb, Co₂P, Zr₂Co, HfCo₂, FeGe, FeSi and Cr₃Si lay about 0.1 to 0.2 eV per atom above measured ones, but those of Pt's alloys with Cr or Fe (CrPt₃, FePt, FePt₃ and Fe₃Pt) lay about as far below.", "r²SCAN can give a metal moments that are too large, or that the real one lacks, and can choose the wrong order."], "caution": "Some of these results are doubtful; see the notes after them.", "values": {"formation_energy_eV_per_atom": -0.025, "energy_above_hull_meV_per_atom": 59, "cohesive_energy_eV_per_atom": 4.41, "band_gap_eV": 0.0, "states_at_fermi_level_per_eV_per_atom": 0.38, "unenhanced_sommerfeld_coefficient_mJ_per_K2_per_mol_of_atoms": 0.9, "density_g_per_cm3": 8.24, "volume_Å3_per_atom": 12.98, "magnetic_order": "antiferromagnetic", "kind_of_order_is_decided_in_this_method": true, "net_moment_μB_per_formula_unit": 0.0, "dimensions_of_bonding": 3, "is_polar": false, "nearest_neighbours_Å": {"Co–Ge": 2.39}, "neighbours": {"Co": "5 Ge at 2.39 to 2.49 Å and 6 Co (2 at 2.46, 2 at 2.49 and 2 at 2.67 Å)", "Ge1": "9 Co (6 at 2.48 and 3 at 2.49 Å)", "Ge2": "6 Co (3 at 2.39 and 3 at 2.42 Å) and 3 Ge at 2.85 Å"}, "lowest_mixture_of_other_formulas": [{"formula": "CoGe", "space_group": "Pnma", "share_of_atoms": 0.8, "formation_energy_eV_per_atom": -0.104, "structure_is_by_analogy": true}, {"formula": "Co", "share_of_atoms": 0.2}], "energy_above_that_mixture_meV_per_atom": 59}, "structure": {"cell": {"a": 4.943, "c": 18.397}, "sites": [["Co", "18h", 0.1656, 0.8344, 0.4384], ["Ge", "6c", 0, 0, 0.1176], ["Ge", "6c", 0, 0, 0.3321]], "relaxed_in": "r²SCAN", "before_relaxation": {"source": "a calculated one from the Open Quantum Materials Database", "space_group": "R-3m", "cell": {"a": 5.006, "c": 17.915}, "sites": [["Co", "18h", 0.1649, 0.8351, 0.4402], ["Ge", "6c", 0, 0, 0.1143], ["Ge", "6c", 0, 0, 0.3328]]}}, "notes_on_the_results": {"notes": ["Learned potentials relaxed some other structures of this formula and put them higher, and DFT didn't calculate them, so one may still be lower. The nearest is in space group P-6m2, and is estimated to lie about 35 meV per atom higher.", "The relaxed crystal is itself among the listed phases, one from OQMD."]}, "run_times": {"relaxation_and_ground_state": ["The learned potential PET-OMat, first guess at the structure, which DFT may not use (10 atoms): 9 s on 4 vCPUs (AMD EPYC).", "r²SCAN single point, 6 runs (10 atoms): from 6 s (108 k-points, spin-polarised) to 25 s (245 k-points, spin-polarised, light settings) on 4 vCPUs (AMD EPYC), summing to 88 s.", "r²SCAN single point, 8 runs (spin-polarised): from 9 s (20 atoms, 144 k-points, light settings) to 47 s (10 atoms, 720 k-points) on 16 vCPUs (AMD EPYC), summing to 2.8 min.", "r²SCAN relaxation (10 atoms, 320 k-points, spin-polarised, 7 steps): 44 s on 4 vCPUs (AMD EPYC 9R45).", "r²SCAN relaxation, 3 runs (spin-polarised): from 21 s (20 atoms, 169 k-points, 5 steps) to 73 s (10 atoms, 320 k-points, 9 steps) on 16 vCPUs (AMD EPYC), summing to 2.5 min.", "r²SCAN single point, 5 runs (spin-polarised, light settings): from 2.2 min (10 atoms, 245 k-points) to 4.4 min (20 atoms, 144 k-points) on 16 vCPUs (AMD EPYC), summing to 18 min.", "r²SCAN single point with band energies (20 atoms, 432 k-points, bands at 104 k-points, spin-polarised): 48 s on 16 vCPUs (AMD EPYC).", "Together these used 6.5 vCPU-hours."]}}